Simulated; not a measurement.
{"formula": "MgV4O10", "space_group": "Pmm2", "property": "relaxed structure and formation energy", "method": {"name": "r²SCAN+U (U = 1 eV on V)", "program": "dft", "known_error": "On oxides and halides with a U in our tests, it missed measured formation enthalpies by 0.03 eV per atom and volumes by 1% on average. Its competing phases and elements may have used any of our builds. Put on one zero, their energies agreed within 0.13 meV per atom in nine of ten, but about one magnetic run in fifty ended in another state."}, "notes": ["A learned potential took the relaxation's first steps, and DFT finished it. No distortion of lower symmetry was looked for, except any that an order of spins or orbitals brings, so the crystal may be unstable against one.", "The hull is built from a list of measured and predicted phases of these elements, in the same method. Most of those were relaxed by a learned potential and then loosely by DFT, which in a few left the potential's cell as it was.", "The energies of the metals with a U, and of O₂, F₂ and Cl₂, each have a shift that is fitted to measured formation enthalpies.", "A label such as V1 counts that element's sites, in the structure's order.", "The formation energy is relative to hcp Mg, V's fitted energy and O₂'s fitted energy.", "Its gap is called direct or indirect in the zone of the magnetic cell, which is twice as large as the crystal's primitive cell and folds its bands.", "In our tests on six oxides and oxyhalides of Ti or V with one d electron, the gap in r²SCAN with a U was 0.1 to 0.7 eV too narrow in three, but about 0.8 too wide in the three whose measured gaps are only 0.1 to 0.2 eV.", "r²SCAN+U can choose the wrong magnetic order, or give one to a crystal that really has none.", "A U can give moments to a compound with one d electron that really has none, as it does the metal SrVO₃, and VO₂, whose ions really pair."], "caution": "Some of these results are doubtful; see the notes after them.", "structure": {"cell": {"a": 3.497, "b": 11.318, "c": 4.671}, "sites": [["Mg", "1a", 0, 0, 0], ["V", "2g", 0, 0.3481, 0.1614], ["V", "2h", 0.5, 0.1529, 0.4155], ["O", "1b", 0, 0.5, 0.2568], ["O", "1c", 0.5, 0, 0.2438], ["O", "2g", 0, 0.1726, 0.2543], ["O", "2g", 0, 0.3461, 0.8241], ["O", "2h", 0.5, 0.1201, 0.7577], ["O", "2h", 0.5, 0.3211, 0.2888]], "relaxed_in": "r²SCAN+U (U = 1 eV on V)", "before_relaxation": {"source": "a calculated one from the Alexandria database", "space_group": "Pmm2", "cell": {"a": 3.554, "b": 11.521, "c": 4.819}, "sites": [["Mg", "1a", 0, 0, 0], ["V", "2g", 0, 0.3485, 0.1772], ["V", "2h", 0.5, 0.1519, 0.4153], ["O", "1b", 0, 0.5, 0.2748], ["O", "1c", 0.5, 0, 0.2372], ["O", "2g", 0, 0.1727, 0.2565], ["O", "2g", 0, 0.3493, 0.8429], ["O", "2h", 0.5, 0.1181, 0.7546], ["O", "2h", 0.5, 0.3207, 0.3019]]}}, "values": {"formation_energy_eV_per_atom": -2.428, "energy_above_hull_meV_per_atom": 87, "band_gap_eV": 0.32, "gap_is_direct": true, "least_direct_gap_eV": 0.32, "density_g_per_cm3": 3.49, "volume_Å3_per_atom": 12.33, "magnetic_order": "antiferromagnetic", "kind_of_order_is_decided_in_this_method": true, "net_moment_μB_per_formula_unit": 0.0, "dimensions_of_bonding": 3, "is_polar": true, "nearest_neighbours_Å": {"V–O": 1.58, "Mg–O": 2.09}, "neighbours": {"Mg": "8 O (2 at 2.09, 2 at 2.29 and 4 at 2.49 Å)", "V1": "5 O (1 at 1.58 and 4 at 1.78 to 2.03 Å) [VO₅ square pyramid]", "V2": "5 O (1 at 1.64 and 4 at 1.91 to 1.99 Å) [VO₅ square pyramid]", "O1": "2 V at 1.78 Å (151° apart)", "O2": "2 V at 1.91 Å and 2 Mg at 2.09 Å", "O3": "3 V (2 at 1.92 and 1 at 2.03 Å) and 1 Mg at 2.29 Å", "O4": "1 V at 1.58 Å", "O5": "1 V at 1.64 Å and 2 Mg at 2.49 Å", "O6": "3 V (2 at 1.87 and 1 at 1.99 Å)"}, "shortest_distances_of_other_pairs_Å": {"V–V": 3.06, "Mg–V": 3.13, "Mg–Mg": 3.5}, "lowest_mixture_of_other_formulas": [{"formula": "MgV2O6", "space_group": "C2/c", "share_of_atoms": 0.6, "formation_energy_eV_per_atom": -2.549, "structure_is_by_analogy": true}, {"formula": "VO2", "space_group": "P2_1/c", "share_of_atoms": 0.4, "formation_energy_eV_per_atom": -2.465, "structure_is_from": "our own calculations"}], "energy_above_that_mixture_meV_per_atom": 87}, "notes_on_the_results": {"notes": ["Through its 8 O, Mg shares faces with 2 Mg, edges with 4 V, and corners with 6 V. Through its 5 O, V1 shares edges with 2 V, and corners with 1 Mg and 3 V (V–O–V 138 to 151°). Through its 5 O, V2 shares edges with 2 Mg and 2 V, and corners with 2 Mg and 3 V (V–O–V 130 to 132°).", "Another structure of this formula, one from the Materials Project in space group P-1, lies 67 meV per atom below the crystal. That structure has a formation energy of −2.495 eV per atom and 12.1 Å³ per atom, and is listed with 15 atoms in its primitive cell. On its own mesh of k-points, that structure's gap is 1.1 eV in r²SCAN+U (a full calculation may find another magnetic order, and a gap that differs by about 1 eV).", "The MgV₂O₆ in the mixture lies 12 meV per atom below a measured form, which is in space group C2/m (COD 1522587).", "Occupations of the d shells' natural orbitals, out of 1 for each spin, with U = 1 eV on V: V1, 0.39, 0.33 × 2, 0.32, 0.21 in both spins; V2, majority 0.98, 0.36, 0.28 × 2, 0.25 and minority 0.31, 0.25, 0.23 × 2, 0.09.", "The electrons with a U may settle in several states, and this is the lowest that a search found in this cell."]}, "run_times": {"relaxation_and_ground_state": ["The learned potential PET-OMat, first guess at the structure, which DFT may not use (15 atoms): 10 s on 4 vCPUs (AMD EPYC).", "r²SCAN+U single point, 8 runs: from 12 s (15 atoms, 100 k-points, light settings) to 23 s (15 atoms, 100 k-points, spin-polarised, light settings) on 4 vCPUs (AMD EPYC), summing to 2.4 min.", "r²SCAN+U single point, 17 runs (spin-polarised): from 10 s (30 atoms, 48 k-points, light settings) to 25 s (30 atoms, 96 k-points) on 16 vCPUs (AMD EPYC), summing to 4.3 min.", "r²SCAN+U search for the lowest filling of the orbitals, 2 runs (spin-polarised, light settings): 30 s (30 atoms, 9 k-points) and 36 s (15 atoms, 18 k-points) on 4 vCPUs (AMD EPYC).", "r²SCAN+U relaxation, 4 runs: from 10 s (15 atoms, 100 k-points, 9 steps) to 44 s (30 atoms, 48 k-points, spin-polarised, 6 steps) on 16 vCPUs (AMD EPYC), summing to 84 s.", "r²SCAN+U single point with band energies, 2 runs (30 atoms, 96 k-points, spin-polarised): 27 s (bands at 4 k-points) and 60 s (bands at 83 k-points) on 16 vCPUs (AMD EPYC).", "Together these used 2.2 vCPU-hours."]}}